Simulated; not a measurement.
{"formula": "Nb4RhC2", "space_group": "Cmcm", "property": "Bader charges", "method": {"name": "r²SCAN, with Bader's analysis of the density", "program": "our DFT code", "known_error": "In our tests on over 100 crystals, our DFT code's and VASP's mean charges of an element differed by 0.01 e in the median, and by about 0.3 e at most, in perchlorates, where our DFT code's match a calculation with all the electrons."}, "notes": ["Sites are numbered by element in the order of the structure's list, and are given only where an element's atoms differ by 0.05 e or more.", "A Bader charge is not an oxidation state: in a salt it's usually smaller, and in an alloy it also counts how the atoms share the space.", "Our own script averages the atoms' charges, and gives any maximum of the density on a bond between two like atoms of a non-metal or metalloid to those atoms.", "Electrons between the atoms, as in an electride, count as an atom's unless the density has a maximum there."], "values": {"mean_charges_e": {"Nb": 1.36, "Rh": -1.61, "C": -1.91}, "charges_of_unlike_sites_e": {"Nb1": 1.52, "Nb2": 1.13, "Nb3": 1.4}, "mean_basin_volumes_Å3": {"Nb": 13.3, "Rh": 20.9, "C": 11.8}}, "structure": {"cell": {"a": 3.202, "b": 10.725, "c": 11.379}, "sites": [["Nb", "4a", 0, 0, 0], ["Nb", "4c", 0, 0.4192, 0.25], ["Nb", "8f", 0, 0.2641, 0.6058], ["Rh", "4c", 0, 0.1069, 0.25], ["C", "8f", 0, 0.3657, 0.0617]], "relaxed_in": "r²SCAN", "starting_structure": "a calculated one from the Alexandria database"}, "ground_state": {"method": "r²SCAN", "program": "our DFT code", "energy_above_hull_meV_per_atom": 43, "magnetic_order": "none"}, "run_times": {"this_property": ["Our DFT code, r²SCAN single point with Bader charges (14 atoms, 450 k-points): 11 s on 16 vCPUs (AMD EPYC)."]}}